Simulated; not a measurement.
{"formula": "Ti3SiCN", "space_group": "P-3m1", "property": "electric field gradients and quadrupole couplings", "method": {"name": "r²SCAN", "program": "dft", "known_error": "In our tests on 74 crystals, 83 quadrupole couplings of various elements lay typically 10% from the measured ones, and within 25% four times in five, though small ones can be far off."}, "notes": ["The gradients are for atoms at rest. Vzz is the tensor's principal value of largest size. A coupling is the size of eQVzz/h, for the isotope's tabulated quadrupole moment Q (Stone, IAEA, INDC(NDS)-0833, 2021). A site's number counts its element's sites in the structure's order."], "values": {"sites": {"Ti1": {"Vzz_1e21_V_per_m2": -0.27, "asymmetry": 0.0, "isotope": "49Ti", "quadrupole_coupling_size_MHz": 1.6, "highest_NQR_line_MHz": 0.342}, "Ti2": {"Vzz_1e21_V_per_m2": -0.08, "asymmetry": 0.0, "isotope": "49Ti", "quadrupole_coupling_size_MHz": 0.46, "highest_NQR_line_MHz": 0.099}, "Ti3": {"Vzz_1e21_V_per_m2": 0.28, "asymmetry": 0.0, "isotope": "49Ti", "quadrupole_coupling_size_MHz": 1.68, "highest_NQR_line_MHz": 0.36}, "Ti4": {"Vzz_1e21_V_per_m2": 1.7, "asymmetry": 0.0, "isotope": "49Ti", "quadrupole_coupling_size_MHz": 10.1, "highest_NQR_line_MHz": 2.17}, "Si": {"Vzz_1e21_V_per_m2": -8.21, "asymmetry": 0.0}, "C": {"Vzz_1e21_V_per_m2": 0.31, "asymmetry": 0.0}, "N": {"Vzz_1e21_V_per_m2": -0.24, "asymmetry": 0.0, "Vzz_axis": "along c", "isotope": "14N", "quadrupole_coupling_size_MHz": 0.116, "highest_NQR_line_MHz": 0.087}}}, "structure": {"cell": {"a": 3.018, "c": 17.708}, "sites": [["Ti", "1a", 0, 0, 0], ["Ti", "1b", 0, 0, 0.5], ["Ti", "2d", "1/3", "2/3", 0.1352], ["Ti", "2d", "1/3", "2/3", 0.3636], ["Si", "2c", 0, 0, 0.2487], ["C", "2d", "1/3", "2/3", 0.5727], ["N", "2d", "1/3", "2/3", 0.9312]], "relaxed_in": "r²SCAN", "starting_structure": "a calculated one from the Open Quantum Materials Database"}, "ground_state": {"method": "r²SCAN", "program": "dft", "energy_above_hull_meV_per_atom": 51, "magnetic_order": "none"}, "notes_on_the_results": {"notes": ["By Löwdin's projections, N's p orbital along the axis of Vzz holds 1.43 electrons, and the two across it 1.42 each on average. These counts move charge from anions to cations, so they compare only between sites with like neighbours, and to about 0.03 electron. In our tests an imbalance of under 0.2 electron followed the gradient poorly.", "At Ti1, Ti2, Ti3, Ti4, Si and C, a coarser mesh of k-points may change the gradient by up to a quarter, or by 0.04 × 10²¹ V/m² where it is small."]}, "run_times": {"this_property": ["r²SCAN single point with electric field gradients (12 atoms, 1,764 k-points): 7 s on 16 vCPUs (Intel Xeon).", "r²SCAN single point with electric field gradients (12 atoms, 768 k-points): 18 s on 4 vCPUs (Intel Xeon).", "r²SCAN single point (12 atoms, 768 k-points): 26 s on 4 vCPUs (Intel Xeon).", "Together these used 4.8 vCPU-minutes."]}}